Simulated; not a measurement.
{"formula": "FeRh4Si2", "space_group": "R-3m", "property": "surface energy and work function", "of": {"face": "(1 0 -1 1)", "termination": "Rh, with Si at 0.45 Å, Rh at 0.87 Å and Fe at 1.30 Å beneath it as cut"}, "method": {"name": "r²SCAN on a slab", "program": "dft", "known_error": "In our r²SCAN tests on four faces of Fe and Ni, work functions were 0.25 to 1.0 eV too low, and Fe's mean surface energy matched measurement; other magnets' are untested."}, "notes": ["The slab was started in the crystal's magnetic order, and no other was tried at the face.", "The surface stress is rough: in our test on one face of a metal, it went from 0.8 to 1.9 N/m with the mesh and the thickness.", "The moments are sizes, for each element's outermost atoms, however deep those lie. Each is within a sphere whose radius is about 0.4 of its atom's shortest bond, so a change in that bond at the face changes the value by that alone.", "The cut breaks 21.8 Rh–Si (2.47 to 2.52 Å), 18.2 Rh–Rh (2.87 to 2.89 Å), 7.3 Fe–Rh (2.49 Å) and 7.3 Fe–Si (2.93 Å) bonds per nm², for the two new faces together.", "The slab is bare and stoichiometric. A learned potential (PET-OMat) chose its cut and starting positions, from which r²SCAN relaxed it. A reconstruction may have been missed, and no other thickness was tried.", "The remaining notes are on the crystal's structure and ground state.", "r²SCAN can give a metal moments that are too large, or that the real one lacks, and can choose the wrong order."], "caution": "The crystal's structure or ground state is in some doubt; see the notes after the results.", "values": {"surface_energy_J_per_m2": 2.14, "work_function_eV": 4.4, "tensile_surface_stress_averaged_over_directions_N_per_m": 1.5, "outer_atoms_move_out_from_slab_middle_A": {"Rh": -0.06}, "moment_within_spheres_of_topmost_atoms_μB": {"Rh": 0.57, "Fe": 3.28}, "their_moment_within_spheres_in_the_crystal_μB": {"Rh": 0.38, "Fe": 3.29}}, "structure": {"cell": {"a": 4.066, "c": 19.99}, "sites": [["Fe", "3a", 0, 0, 0], ["Rh", "6c", 0, 0, 0.1255], ["Rh", "6c", 0, 0, 0.3753], ["Si", "6c", 0, 0, 0.2455]], "relaxed_in": "r²SCAN", "starting_structure": "a calculated one from the Alexandria database", "slab": {"atoms": 21, "thickness_A": 10.4, "surface_cell": {"a": 4.07, "b": 7.06, "gamma": 106.7}}}, "ground_state": {"method": "r²SCAN", "program": "dft", "energy_above_hull_meV_per_atom": 0, "magnetic_order": "ferromagnetic", "kind_of_order_is_decided_in_this_method": false}, "notes_on_the_results": {"notes": ["The remaining notes are on the crystal's structure and ground state.", "The magnetic order is undecided, since the lowest states are too close to rank with confidence."]}, "run_times": {"this_property": ["The learned potential PET-OMat, first guess at the structure, which DFT may not use (7 atoms): 8 s on 4 vCPUs (Intel Xeon).", "The learned potential PET-OMat, screening and relaxations of candidate slabs, 3 runs (at most 96 atoms): from 37 s (1 face) to 3.0 min (14 faces) on 16 vCPUs, summing to 4.4 min.", "r²SCAN relaxation in a fixed cell (14 atoms, 81 k-points, spin-polarised, cell with vacuum, 4 steps): 32 s on 4 vCPUs (Intel Xeon 6975P-C).", "r²SCAN relaxation in a fixed cell, 3 runs (spin-polarised, cell with vacuum): from 94 s (21 atoms, 81 k-points, 5 steps) to 7.0 min (56 atoms, 30 k-points, 5 steps) on 16 vCPUs (Intel Xeon), summing to 13 min.", "r²SCAN single point, 2 runs (spin-polarised): 35 s (14 atoms, 196 k-points, cell with vacuum) and 65 s (7 atoms, 1,960 k-points) on 4 vCPUs (Intel Xeon 6975P-C).", "r²SCAN single point, 6 runs (spin-polarised): from 33 s (7 atoms, 2,128 k-points) to 3.8 min (28 atoms, 112 k-points, cell with vacuum) on 16 vCPUs, summing to 14 min.", "Together these used 8.4 vCPU-hours.", "These runs were for 4 cuts of its faces together."]}}